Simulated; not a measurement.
{"formula": "SrFe2As2", "space_group": "I4/mmm", "property": "pair of antisites", "of": {"defect": "Fe and Sr on each other's sites", "ends_as": "another defect, in which an exchanged atom lies far from the site that it was given", "charge": 0}, "method": {"name": "r²SCAN supercell, relaxed in a fixed cell", "program": "dft", "known_error": "It wasn't checked against measurement; in our tests larger cells changed it by up to 0.52 eV, and may change it by more where the two atoms aren't neighbours or leave their sites."}, "notes": ["Two nearby atoms of unlike elements, from among As, Fe and Sr, were exchanged in an antiferromagnetic supercell of 60 atoms that repeats every 11.0 Å, and all atoms were relaxed in the fixed cell.", "The remaining notes are on the crystal's structure and ground state.", "In square sheets of Fe in tetrahedra, r²SCAN gives moments that are too large, and often a gap. Real crystals with such sheets are mostly metals, with smaller moments or, as in FeSe and LiFeAs, no magnetic order.", "r²SCAN can give a metal moments that are too large, or that the real one lacks, and can choose the wrong order."], "caution": "Some of these results are doubtful; see the notes after them.", "structure": {"cell": {"a": 3.973, "c": 12.663}, "sites": [["Sr", "2a", 0, 0, 0], ["Fe", "4d", 0, 0.5, 0.25], ["As", "4e", 0, 0, 0.3611]], "relaxed_in": "r²SCAN", "starting_structure": "a measured one from the Crystallography Open Database"}, "values": {"energy_to_exchange_two_nearby_atoms_eV": 4.41}, "ground_state": {"method": "r²SCAN", "program": "dft", "energy_above_hull_meV_per_atom": 0, "magnetic_order": "antiferromagnetic"}, "notes_on_the_results": {"notes": ["The cheapest pair that stays exchanged is Fe–Sr (5.51 Å), whose exchange takes 4.41 eV.", "The exchanged Fe ends 1.4 Å from the site that it was given, so the energy is that of what the swap turns into, and not of a plain pair of antisites. The distances that shorten by 0.4 Å or more, to under 3.6 Å, are 1 Fe–Sr from 3.74 to 2.97 Å, 2 Fe–Fe from 3.74 to 2.48 Å, 2 Fe–Sr from 3.74 to 3.29 Å, 1 As–Fe from 3.36 to 2.54 Å, 1 Fe–Sr from 3.97 to 3.32 Å, 3 As–Fe from 3.30 to 2.71 Å and 6 more, which may include new bonds. In all, 2 Fe, 1 Sr and 1 As move by 1.1 to 1.6 Å.", "The exchanged atoms' moments: Fe +3.1 μB, against +2.9 on its own site. Each is counted in a sphere whose size follows the atom's shortest bond, so part of a change can come from that.", "A learned potential (PET-OMat) gave DFT its first guesses. It also pushed the atoms around this pair to look for other minima, and the lowest that it reached in that way led DFT to a higher form. Also relaxed: Fe–Sr (5.51 Å) from a pushed guess, 0.13 eV higher; Fe–Sr (5.40 Å) from its first guess, 0.24 eV higher; Fe–Sr (5.40 Å) from a pushed guess, 0.33 eV higher; As–Fe (4.59 Å), 1.31 eV higher; As–Fe (4.73 Å), 1.33 eV higher; As–Sr (3.36 Å), 1.85 eV higher; As–Sr (3.27 Å), 2.03 eV higher. Part of that comparison is only on the relaxation's coarser k-points. Fe–Sr (3.74 Å) and As–Fe (2.43 Å) don't count, since on relaxing one of the two atoms goes back to its own site. But the exchange of Fe–Sr (3.74 Å) then leaves another defect, with an atom of Fe 2.2 Å from the nearest Fe site. That takes only about 2.4 eV, on the relaxation's k-points and with no further check, so the crystal may disorder more easily than its swap suggests.", "The remaining notes are on the crystal's structure and ground state.", "In its magnetic order, a distortion strains the crystal by up to 2.1%, which is averaged out in the structure that is given."]}, "run_times": {"this_property": ["The learned potential PET-OMat, relaxations of a supercell with an antisite pair, 2 runs (60 atoms, 4 defect positions): 66 to 72 s each on 16 vCPUs (AMD EPYC).", "r²SCAN relaxation in a fixed cell, 13 runs (60 atoms, 16 k-points, spin-polarised): from 2.0 min (5 steps) to 12 min (22 steps) on 16 vCPUs (AMD EPYC), summing to 73 min.", "r²SCAN single point, 13 runs (spin-polarised): from 87 s (10 atoms, 864 k-points) to 14 min (60 atoms, 144 k-points) on 16 vCPUs, summing to 63 min.", "r²SCAN single point (10 atoms, 96 k-points, spin-polarised): 10 s on 4 vCPUs (AMD EPYC).", "Together these used 37 vCPU-hours.", "Its runs, timed or not, include those on the perfect crystal."]}}